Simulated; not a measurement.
{"formula": "La3MgGa2", "space_group": "P4/mmm", "property": "optical response and colour of a metal", "method": {"name": "r²SCAN", "program": "dft", "known_error": "In our tests on 21 metals, its reflectance near 633 nm missed the measured one by 4 percentage points in the median, but by 19 to 28 in copper, TiN and AuAl₂, and in an earlier test by 38 in VN."}, "notes": ["The spectrum is that of independent particles, without local fields or spin–orbit coupling. The free electrons' damping isn't calculated, but taken as 0.1 eV. The transitions between bands are smeared by 0.1 eV, and their lifetimes, which would smooth peaks and dips, are left out.", "A reflectance is a flat surface's at normal incidence, and the colour is that of its mirror reflection in daylight. They and ε are means over polarisations. The film is free-standing and has that mean ε, and the sunlight is AM1.5G. The sphere is far smaller than the wavelength, and a value for a range is a mean over photon energy. The dip is the lowest clear local minimum from 390 to 750 nm, and its place is only rough.", "r²SCAN misplaces the f levels of La, so the transitions from or to them are unreliable.", "The lowest plasmon is taken as the first energy at which ε₁ rises through zero with an ε₂ under 2, or under 5 if that zero is sharp. The strongest peak of energy loss can lie far higher. Over 8 eV ε₁ often grazes zero, so the plasmon can be many eV wide, and another zero could have counted. Its energy hasn't been tested against measurement."], "caution": "The crystal's structure or ground state is in some doubt; see the notes after the results.", "structure": {"cell": {"a": 3.792, "c": 11.855}, "sites": [["La", "1a", 0, 0, 0], ["La", "2g", 0, 0, 0.3139], ["Mg", "1d", 0.5, 0.5, 0.5], ["Ga", "2h", 0.5, 0.5, 0.1652]], "relaxed_in": "r²SCAN", "starting_structure": "a calculated one from the Alexandria database"}, "values": {"unscreened_plasma_energy_of_free_electrons_eV": 2.94, "polarisation_of_plasmon_and_onset": "none, as they are those of the mean ε", "lowest_plasmon_eV": 11.34, "interband_onset_eV": null, "reflectance_percent": {"450 nm": 58, "550 nm": 61, "633 nm": 59, "650 nm": 59}, "permittivity_at_633_nm": {"ε1": -4.0, "ε2": 21}, "dip_in_reflectance": {"wavelength_nm": 600, "reflectance_percent": 57}, "interband_ε2": {"0.5 eV": 41, "0.75 eV": 37, "1 eV": 49, "1.25 eV": 53, "1.5 eV": 31, "2 eV": 21, "3 eV": 10, "5 eV": 6.0}, "plasmonic_quality_−ε1/ε2_at_633_nm": 0.19, "colour_CIELAB": {"L*": 82, "a*": -4, "b*": 1, "C*": 4}, "sunlight_absorbed_by_an_opaque_piece_percent": 38, "daylight_through_a_10_nm_film_percent": 21, "width_of_hyperbolic_range_eV": 0.0, "absorption_of_a_small_sphere_in_water_um2_per_um3": {"400 to 700 nm": 17, "700 to 1350 nm": 3.9}, "mean_interband_ε2_from_800_to_2500_nm": 43}, "ground_state": {"method": "r²SCAN", "program": "dft", "energy_above_hull_meV_per_atom": 71, "magnetic_order": "none"}, "notes_on_the_results": {"notes": ["The free electrons' plasma energy is 2.94 eV (2.9 across c and 3.0 along c). The mean ε₁ first rises through zero at 0.37 eV, but with an ε₂ of 46 that is too damped to count as a plasmon. The lowest zero that is sharp, or has little loss, is the plasmon at 11.34 eV.", "Up to 8 eV, the mean ε₂ of the transitions between bands has a local peak of 57 at 1.2 eV. It is already over 1 at 0.3 eV, the lowest energy that is looked at, so no onset is given. A clear window, in which it stays under 1 just above the plasmon, is looked for only where the plasmon lies under 5 eV.", "At 633 nm, depending on the polarisation, it reflects 57% across c and 61% along c, a contrast of 4 points.", "The absorption of a small sphere of it in water has no strong, clear peak between 0.5 and 5 eV, but rises to 79 μm² per μm³ by 5 eV. The sphere's plasmon needs ε₁ near −3.5 and a small ε₂.", "From 0.35 eV to 0.50 eV, ε₁ is negative for one polarisation and positive for another. But to count as hyperbolic it has to be larger in size than ε₂ in both, and no such range is 0.05 eV wide. Within that stretch it comes nearest at 0.41 eV, where ε is 19 + 50i across c and −14 + 38i along c.", "The remaining notes are on the crystal's structure and ground state.", "Another structure of this formula, one from Alexandria in space group P-3m1, lies 10 meV per atom below the crystal."]}, "run_times": {"this_property": ["r²SCAN single point with independent-particle optics (6 atoms, 384 k-points, 192-point k-mesh for the optics, 119 bands, k·p interpolation between the k-points): 56 s on 4 vCPUs (AMD EPYC)."]}}